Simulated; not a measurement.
{"formula": "NaPbMnBr5", "space_group": "C2/c", "property": "effective masses", "method": {"name": "r²SCAN+U+rVV10 without spin–orbit coupling or phonons, as the bare bands' conductivity masses, averaged over each edge's carriers at 300 K", "program": "The DFT code and BoltzTraP2 26.3.1", "known_error": "We have no test on magnets, whose masses depend strongly on the functional and the U."}, "notes": ["A carrier's mass is the harmonic mean over directions.", "The distance to the next band is the least at one k-point, among the states within 0.1 eV of the edge.", "Spin–orbit coupling on its heavy atoms can change the masses markedly.", "The moments are held in their order, which a real crystal may have lost at 300 K. Another order, even of nearly the same energy, can halve or double a heavy mass.", "These masses can depend strongly on the U, and with the same U two codes differed by a quarter in one of our tests. Real carriers in such a crystal may hop as small polarons, which are left out.", "Coordinates of k are in the reciprocal axes of the conventional cell.", "The remaining notes are on the crystal's structure and ground state.", "In our tests on five chlorides and bromides, the gap in r²SCAN with a U was up to 1.5 eV too narrow.", "With spin–orbit coupling a gap in r²SCAN+U+rVV10 is usually too narrow, so it needn't be nearer the real one than the gap without.", "r²SCAN+U+rVV10 can choose the wrong magnetic order, or give one to a crystal that really has none."], "structure": {"cell": {"a": 9.419, "b": 12.202, "c": 10.341, "beta": 114.31}, "sites": [["Na", "4e", 0, 0.3565, 0.25], ["Pb", "4a", 0, 0, 0], ["Mn", "4e", 0, 0.678, 0.25], ["Br", "4e", 0, 0.1171, 0.25], ["Br", "8f", 0.1562, 0.2047, 0.6581], ["Br", "8f", 0.1617, 0.4504, 0.9468]], "relaxed_in": "r²SCAN+U+rVV10 (U = 1.7 eV on Mn)", "starting_structure": "a calculated one from the Alexandria database"}, "values": {"electron_mass_mₑ": 1.3, "electron_masses_by_direction_mₑ": {"at 3° from c": 0.5, "at 3° from the normal to the bc plane": 5.9, "along b": 12}, "electron_density_of_states_mass_mₑ": 4.7, "effective_density_of_conduction_states_at_300_K_per_cm3": 2.6e+20, "conduction_bottom_at": "near k = (0.62, 0.15, 0.03)", "distance_to_the_next_conduction_band_of_its_spin_eV": 0.14, "hole_mass_mₑ": 2.1, "hole_masses_by_direction_mₑ": {"at 8° from c": 0.94, "at 8° from the normal to the bc plane": 5.4, "along b": 5.7}, "hole_density_of_states_mass_mₑ": 2.8, "effective_density_of_valence_states_at_300_K_per_cm3": 1.2e+20, "valence_top_at": "zone-boundary point k = (0, 1, 0)", "distance_to_the_next_valence_band_of_its_spin_eV": 0.19}, "ground_state": {"method": "r²SCAN+U+rVV10", "program": "dft", "energy_above_hull_meV_per_atom": 93, "magnetic_order": "antiferromagnetic"}, "run_times": {"this_property": ["r²SCAN+U+rVV10 single point with band energies, 6 runs (16 atoms, 84 k-points, spin-polarised): from 28 s (bands at 1 k-point) to 4.8 min (bands at 320 k-points) on 16 vCPUs, summing to 13 min.", "BoltzTraP2, band interpolation and Boltzmann transport (16 atoms, 12 bands, 465 irreducible k-points): 5 s on 4 vCPUs (Intel Xeon).", "Together these used 3.6 vCPU-hours."]}}